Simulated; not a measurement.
{"formula": "Mg3PdZn2", "space_group": "P4/mmm", "property": "electric field gradients and quadrupole couplings", "method": {"name": "r²SCAN", "program": "our DFT code", "known_error": "In our tests on 74 crystals, 83 quadrupole couplings of various elements lay typically 10% from the measured ones, and within 25% four times in five, though small ones can be far off."}, "notes": ["The gradients are for atoms at rest. Vzz is the tensor's principal value of largest size. A coupling is the size of eQVzz/h, for the isotope's tabulated quadrupole moment Q (Stone, IAEA, INDC(NDS)-0833, 2021). A site's number counts its element's sites in the structure's order.", "The gradient at Pd is what is left of large parts that cancel. In our repeats of gradients over 0.3 × 10²¹ V/m² that passed our other checks, our DFT code's and VASP's sizes differed by over a quarter at 3 of 36 sites of Pd and 12 of 55 of Pt."], "caution": "Some of these results are doubtful; see the notes after them.", "structure": {"cell": {"a": 3.238, "c": 9.571}, "sites": [["Mg", "1a", 0, 0, 0], ["Mg", "2g", 0, 0, 0.3442], ["Pd", "1d", 0.5, 0.5, 0.5], ["Zn", "2h", 0.5, 0.5, 0.1757]], "relaxed_in": "r²SCAN", "starting_structure": "a calculated one from the Alexandria database"}, "values": {"sites": {"Mg1": {"Vzz_1e21_V_per_m2": -0.34, "asymmetry": 0.0, "isotope": "25Mg", "quadrupole_coupling_size_MHz": 1.66, "highest_NQR_line_MHz": 0.497}, "Mg2": {"Vzz_1e21_V_per_m2": 0.23, "asymmetry": 0.0, "isotope": "25Mg", "quadrupole_coupling_size_MHz": 1.1, "highest_NQR_line_MHz": 0.329}, "Pd": {"Vzz_1e21_V_per_m2": 0.81, "asymmetry": 0.0, "isotope": "105Pd", "quadrupole_coupling_size_MHz": 12.9, "highest_NQR_line_MHz": 3.88}, "Zn": {"Vzz_1e21_V_per_m2": -0.65, "asymmetry": 0.0, "Vzz_axis": "along c (towards a neighbouring Pd)", "isotope": "67Zn", "quadrupole_coupling_size_MHz": 1.91, "highest_NQR_line_MHz": 0.574}}}, "ground_state": {"method": "r²SCAN", "program": "our DFT code", "energy_above_hull_meV_per_atom": 54, "magnetic_order": "none"}, "notes_on_the_results": {"notes": ["At Zn, a coarser mesh of k-points changes the gradient by 10%.", "At Mg1, Mg2 and Pd, a coarser mesh of k-points may change the gradient by up to a quarter, or by 0.04 × 10²¹ V/m² where it is small."]}, "run_times": {"this_property": ["Our DFT code, r²SCAN single point with electric field gradients (6 atoms, 3,888 k-points): 10 s on 16 vCPUs (AMD EPYC).", "Our DFT code, r²SCAN single point with electric field gradients (6 atoms, 1,960 k-points): 19 s on 4 vCPUs (AMD EPYC).", "Together these used 3.9 vCPU-minutes."]}}